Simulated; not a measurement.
{"formula": "ZrRhGa", "space_group": "Pnma", "property": "orbital make-up of the electronic states", "method": {"name": "r²SCAN, with Löwdin's projections of the states", "program": "our DFT code", "known_error": "In our tests on 61 crystals, our DFT code and VASP agreed within 0.05 eV on a centre and 1 point on a share nine times in ten, but another choice of orbitals often changes a share by 10 to 60% of itself, and typically moves a centre by 0.1 eV, or by 0.3 for an early metal's d and 0.7 for a metal's p."}, "notes": ["Our DFT code projects the states on free atoms' orbitals, made orthogonal by Löwdin's method, and our own script averages over energy, so counts and shares are approximate.", "A shell's centre is the mean energy of the middle 80% of its filled states, over all its element's atoms, and its marks are the means around their 10% and 90% points. Its count includes its share of the bonds, so a formally empty shell has one too.", "Energies are from the Fermi level, and states are counted down to −12 eV, or −17 for Zr 4d, Ga 4s and Ga 4p. A shell may have gaps between its marks, so its centre is a mean and needn't be a level. Weight in a distant band can pull a mark far out, and the centre too.", "Densities of states are of both spins, and are converged to about 5%, except beside narrow peaks and in dips. Those at the Fermi level are averaged over about 0.1 eV, so beside a steep edge they take in its tail.", "The rest of the states lies in shells that aren't named, such as most elements' outer s, or in no orbital, as between the atoms. Most metals' empty p shells aren't projected on, so their neighbours' counts and shares take in part of that weight."], "structure": {"cell": {"a": 6.59, "b": 4.22, "c": 7.324}, "sites": [["Zr", "4c", 0.003, 0.25, 0.2004], ["Rh", "4c", 0.3389, 0.25, 0.936], ["Ga", "4c", 0.2193, 0.25, 0.6083]], "relaxed_in": "r²SCAN", "starting_structure": "a calculated one from the Alexandria database"}, "values": {"filled_shells": {"Zr 4d": {"electrons_per_atom": 2.9, "centre_eV": -2.25, "lower_mark_eV": -5.7, "upper_mark_eV": -0.4}, "Rh 4d": {"electrons_per_atom": 8.3, "centre_eV": -2.89, "lower_mark_eV": -4.5, "upper_mark_eV": -1.4}, "Ga 4s": {"electrons_per_atom": 1.1, "centre_eV": -7.11, "lower_mark_eV": -8.3, "upper_mark_eV": -2.8}, "Ga 4p": {"electrons_per_atom": 2.4, "centre_eV": -2.86, "lower_mark_eV": -5.0, "upper_mark_eV": -0.5}}, "states_at_the_fermi_level_per_eV_per_atom": 0.46, "mean_states_per_eV_per_atom_in_ranges_from_the_fermi_level": {"−1.5 to 0 eV": 0.64, "−0.3 to 0 eV": 0.51, "0 to 0.3 eV": 0.52, "0 to 1.5 eV": 0.64}, "shares_at_the_fermi_level_percent": {"Zr 4d": 49, "Rh 4d": 23, "Ga 4p": 19, "Ga 4s": 2, "the rest": 6}, "states_at_the_fermi_level_per_eV_per_atom_of_its_element": {"Zr 4d": 0.68, "Rh 4d": 0.32, "Ga 4s": 0.027, "Ga 4p": 0.27}}, "ground_state": {"method": "r²SCAN", "program": "our DFT code", "energy_above_hull_meV_per_atom": 26, "magnetic_order": "none"}, "notes_on_the_results": {"notes": ["Within 1.5 eV of the Fermi level the density of states, per eV and atom and averaged over about 0.1 eV, is highest (0.96) at +0.80 eV. Within 1.5 eV of the Fermi level it is lowest (0.46) at +0.05 eV.", "The remaining notes are on the crystal's structure and ground state.", "The crystal lies 26 meV per atom above another structure of this formula, one from the Materials Project in space group P-62m."]}, "run_times": {"this_property": ["Our DFT code, r²SCAN single point with density of states (12 atoms, 270 k-points, 1,440-point k-mesh for the density of states): 49 s on 16 vCPUs (Intel Xeon)."]}}